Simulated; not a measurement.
{"formula": "AgMg2GaS4", "space_group": "I-42m", "property": "point defect", "of": {"defect": "Sr on Ag's site"}, "method": {"name": "r²SCAN supercell at one k-point, searched from several starting structures in PBEsol, corrected for its size, and set against HSE06's band edges", "program": "VASP 6.6.1, with our DFT code for the band edges and the permittivity, and pydefect 0.10.1 for the correction", "known_error": "Twenty donors' levels were 0.15 eV from measured ones on average, but the seven deeper than 0.1 eV were 0.4 off and the worst 1.4; formation energies were 0.5 eV off for Schottky and Frenkel pairs, nearly all in halides, and a like calculation of neutral oxygen vacancies was 0.8 eV off."}, "notes": ["Charges from +1 to −1 were calculated, in a supercell of 48 atoms whose images lie 10.5 Å apart. There, at one mean-value k-point, away from Γ, VASP relaxed ten defect structures with PBEsol, and then, with r²SCAN, the best at each charge that the defect held. A relaxation stops, often at its first step in the second functional, once it is predicted to gain under 4 meV more in the first or 8 meV in the second, and that gain is counted. One that runs out of steps may have up to 50 meV left. The size correction (after Kumagai and Oba) uses a static permittivity of 7.3.", "The remaining notes are on the crystal's structure and ground state.", "r²SCAN puts Cu's and Ag's filled d levels too high, so such a compound's gap is typically 0.6 to 1.1 eV too narrow, and can close."], "caution": "Some of these results are doubtful; see the notes after them.", "values": {"host_band_gap_eV": 3.27, "stable_charges": [1, 0], "transition_levels": [{"charges": "+1/0", "above_valence_band_eV": 3.2, "below_conduction_band_eV": 0.06, "kind": "shallow donor"}], "formation_energy_with_fermi_level_at_valence_band_top_eV": {"+1": -0.08, "0": 3.12, "-1": 6.51}, "formation_energy_with_fermi_level_in_mid_gap_eV": 1.55, "growth_for_these_energies": {"favours_the_defect": "most", "chemical_potentials_from_elements_at_0_K_eV": {"Sr": -4.58, "Ag": 0.0}, "in_equilibrium_with": ["the phases into which the crystal would decompose, in its place", "elemental Ag", "solid AgGaS₂ from the Materials Project", "solid SrGa₂S₄ from the Materials Project"]}}, "structure": {"cell": {"a": 5.737, "c": 10.749}, "sites": [["Ag", "2a", 0, 0, 0], ["Mg", "4d", 0, 0.5, 0.25], ["Ga", "2b", 0, 0, 0.5], ["S", "8i", 0.2285, 0.2285, 0.3763]], "relaxed_in": "r²SCAN", "starting_structure": "a calculated one from the Alexandria database"}, "ground_state": {"method": "r²SCAN", "program": "our DFT code", "energy_above_hull_meV_per_atom": 12, "magnetic_order": "none"}, "notes_on_the_results": {"notes": ["Aligned by the mean electrostatic potential, HSE06's valence-band top lies 0.54 eV below r²SCAN's, and its conduction-band bottom 0.13 eV above r²SCAN's, whose gap is 2.60 eV with the supercell's settings. Unless it is said below, a deep level stays put while those edges move, so its depth changes by that edge's shift.", "The level (+1/0) is shallow: no deeper state of its electron was found by a search that began in PBEsol, and a hydrogen-like model with a calculated band mass of 0.25 free-electron masses binds it by roughly 0.064 eV. No negative state was found to be stable in the gap (though the crossing (+1/−1) lies only 0.03 eV inside the conduction band).", "At a charge of +1, it has 4 S at 2.79 Å, where Ag had 4 S at 2.57 Å.", "At a charge of −1 it or the atoms near it can rearrange, but the best such structure that was found misses being stable by 0.12 eV where it comes nearest: it has 4 S at 2.76 to 2.91 Å and 1 Ga at 3.11 Å, where Ag had 4 S at 2.57 Å, and lies 0.4 Å off the site, and one S atom has moved 0.8 Å off its site.", "These energies put the crystal 12 meV per atom above its competing phases of other formulas, which is within the functional's error, so it is taken as level with them, which narrows the chemical potentials' range or fixes them.", "At a charge of −1 the extra electrons spread widely from each of the search's usual starting structures that settled in PBEsol, whose conduction band lies too low. So three distorted starting structures were relaxed again at a k-point where that band lies 0.47 eV higher. The lowest structure that kept those electrons localised was relaxed in r²SCAN at the usual k-point, and kept them there too.", "With the Fermi level less than 0.08 eV above the valence-band top its energy is below zero, so it would form until it had pushed the Fermi level back.", "Only the nearest neighbours are listed, so longer bonds may be left out. HSE06 often makes so wide a gap too narrow, by a few tenths of an eV or, in the widest, by over 2 eV, so levels may lie further from one edge or both than is given, and one just inside the true gap may be missed. The edges' error also passes into the formation energies of charged states, and of those with a shallow or localised carrier."]}, "run_times": {"this_property": ["Our DFT code, r²SCAN single point (8 atoms, 75 k-points): 8 s on 4 vCPUs (Intel Xeon Platinum 8488C).", "Our DFT code, HSE06 single point with band energies (8 atoms, 75 k-points, bands at 1 k-point): 30 s on 16 vCPUs (AMD EPYC).", "Our DFT code, r²SCAN single point with band energies (8 atoms, 5×5×5 k-mesh, bands at 4 k-points): 5 s on 4 vCPUs (Intel Xeon 6975P-C).", "Our DFT code, r²SCAN DFPT Γ-point phonons, permittivity and Born charges with their ground state (8 atoms, 5×5×5 k-mesh, further k-points of its own for the field's response): 43 s on 4 vCPUs (AMD EPYC 9R45).", "pydefect, finite-size charge corrections, 14 runs: 2 to 5 s each on 4 vCPUs, summing to 37 s.", "Its runs, timed or not, include those on the perfect crystal, and any on an element, but not those behind its hull of competing phases."]}}